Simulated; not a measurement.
{"formula": "MoAs2", "space_group": "C2/m", "property": "surface energy and work function", "of": {"face": "(2 0 -1)", "termination": "As, with As at 0.26 Å and Mo at 0.87 Å beneath it as cut"}, "method": {"name": "r²SCAN on a slab", "program": "dft", "known_error": "In our r²SCAN tests, work functions were 0.2 eV too low on average and up to 0.7 (37 faces of 16 crystals), and five elements' mean surface energies within 21% of measurement; compounds' are untested."}, "notes": ["The surface stress is rough: in our test on one face of a metal, it went from 0.8 to 1.9 N/m with the mesh and the thickness.", "The slab is bare and stoichiometric. A learned potential (PET-OMat) chose its cut and starting positions, from which r²SCAN relaxed it. A reconstruction may have been missed, and no other thickness was tried."], "caution": "The crystal's structure or ground state is in some doubt; see the notes after the results.", "values": {"surface_energy_J_per_m2": 0.66, "work_function_eV": 5.07, "tensile_surface_stress_averaged_over_directions_N_per_m": 2.4, "outer_atoms_move_out_from_slab_middle_A": {"As": 0.03}}, "structure": {"cell": {"a": 9.066, "b": 3.328, "c": 7.74, "beta": 119.33}, "sites": [["Mo", "4i", 0.1543, 0, 0.2022], ["As", "4i", 0.1457, 0, 0.5316], ["As", "4i", 0.4031, 0, 0.1049]], "relaxed_in": "r²SCAN", "starting_structure": "a measured one from the Crystallography Open Database", "slab": {"atoms": 18, "thickness_A": 13.5, "surface_cell": {"a": 3.33, "b": 6.99, "gamma": 76.2}}}, "ground_state": {"method": "r²SCAN", "program": "dft", "energy_above_hull_meV_per_atom": 0, "magnetic_order": "none"}, "notes_on_the_results": {"notes": ["The cut breaks 8.9 Mo–As (2.71 Å) and 4.4 As–As (2.44 Å) bonds per nm², besides 8.9 As–As (2.95 Å) contacts, for the two new faces together.", "The remaining notes are on the crystal's structure and ground state.", "The crystal's relaxation began in space group C2 with 6 atoms in the primitive cell, and ended within 0.03 Å of the higher symmetry of space group C2/m.", "Learned potentials relaxed some other structures of this formula and put them higher, and DFT didn't calculate them, so one may still be lower."]}, "run_times": {"this_property": ["The learned potential PET-OMat, first guess at the structure, which DFT may not use (6 atoms): 9 s on 4 vCPUs (AMD EPYC).", "The learned potential PET-OMat, screening and relaxations of candidate slabs, 3 runs (at most 112 atoms): from 25 s (1 face) to 2.2 min (13 faces) on 16 vCPUs, summing to 3.0 min.", "r²SCAN relaxation in a fixed cell, 3 runs (cell with vacuum): from 18 s (12 atoms, 121 k-points, 7 steps) to 53 s (18 atoms, 66 k-points, 6 steps) on 16 vCPUs (Intel Xeon), summing to 1.7 min.", "r²SCAN single point, 6 runs: from 12 s (12 atoms, 289 k-points, cell with vacuum) to 57 s (6 atoms, 2,261 k-points) on 16 vCPUs, summing to 3.3 min.", "Together these used 2.2 vCPU-hours.", "These runs were for 3 cuts of its faces together."]}}